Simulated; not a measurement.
{"formula": "Sb2S3", "space_group": "Pnma", "property": "a dopant's or impurity's charge states, levels and formation energy", "of": {"defect": "interstitial Mo"}, "series": ["Guests between the atoms in Sb2S3 (Pnma)", "Mo between the atoms in different crystals"], "results": {"r²SCAN+rVV10": {"method": {"name": "r²SCAN+rVV10 supercell at one k-point, searched from several starting structures in PBEsol, with more supplied afterwards, corrected for its size, and set against HSE06's band edges, with the energies of the states that are stable or nearly so from a larger supercell of 120 atoms at four k-points", "program": "VASP 6.6.1 for the supercells and the alignment of the band edges, and our DFT code for the host's permittivities, gap in HSE06 and competing phases, with our own scripts for the search, the relaxations and the size correction", "known_error": "As it's run here, against 10 measured levels of interstitials (all in Si or Ge), this method was 0.08 eV off on average, or 7% of the gap (18% at worst), where guessing mid-gap is 27% off. Any that it didn't find in the gap (2) count as at its edge. That passed our mark. As it's run here, against 33 measured levels of 4d and 5d metals on a site (21 in Si or Ge), this method was 0.18 eV off on average, or 14% of the gap (35% at worst), and mostly too high, where guessing mid-gap is 26% off. Any that it didn't find in the gap (5) count as at its edge. That passed our mark. The tests of the method as it's run here weren't blind: the calculation, and our rules for which values count, were refined after results on those cases had been seen, though nothing was fitted to them. Formation energies were checked only for 8 interstitial 3d metals in Si, and were 0.43 eV (16%) from measured ones on average, and mostly too low.", "formation_energies": "They are VASP's, all lowered by 0.05 eV, which is our DFT code's difference from it on single points at a charge of +3, each with its own elements. That is because VASP's PAW files here are lighter."}, "values": {"host_band_gap_in_HSE06_eV": 1.83, "stable_charges": null, "transition_levels": [{"charges": "+6/+4", "above_valence_band_eV": 0.54, "below_conduction_band_eV": 1.29}, {"charges": "+4/+3", "above_valence_band_eV": 0.55, "below_conduction_band_eV": 1.28}, {"charges": "+3/-1", "above_valence_band_eV": 1.1, "below_conduction_band_eV": 0.73}, {"charges": "-1/-2", "above_valence_band_eV": 1.54, "below_conduction_band_eV": 0.29}, {"charges": "-2/-4", "above_valence_band_eV": null, "below_conduction_band_eV": null}, {"charges": "-4/-5", "above_valence_band_eV": null, "below_conduction_band_eV": null}], "formation_energy_with_fermi_level_at_valence_band_top_eV": {"+6": -1.87, "+5": -1.32, "+4": -0.79, "+3": -0.24, "+2": 1.16, "0": 3.2, "-1": 4.16, "-2": 5.7, "-3": 7.52, "-4": null, "-5": 10.51}, "formation_energy_with_fermi_level_in_mid_gap_eV": 2.5, "growth_for_these_energies": {"favours_the_defect": "most", "chemical_potentials_from_elements_at_0_K_eV": {"Mo": -1.92}, "in_equilibrium_with": ["elemental Sb", "solid MoS₂ from the Materials Project"]}, "unpaired_electrons": {"+6": 0, "+4": 2, "+3": 3, "-1": 3, "-2": 2, "-4": 0, "-5": 1}}, "bader_charges": {"method": "Bader's partition of r²SCAN+rVV10's density in our DFT code, on VASP's structures and spins, in units of e. They are usually much smaller than formal charges.", "by_the_cell's_charge": {"+6": {"guest": 1.58, "nearest_neighbours": [{"element": "S", "count": 4, "mean_charge": -0.63, "in_the_perfect_crystal": -0.85}]}, "+4": {"guest": 1.44, "nearest_neighbours": [{"element": "Sb", "count": 1, "mean_charge": 1.2, "in_the_perfect_crystal": 1.28}, {"element": "S", "count": 5, "mean_charge": -0.82, "in_the_perfect_crystal": -0.86}]}, "+3": {"guest": 1.31, "nearest_neighbours": [{"element": "Sb", "count": 1, "mean_charge": 1.17, "in_the_perfect_crystal": 1.28}, {"element": "S", "count": 5, "mean_charge": -0.87, "in_the_perfect_crystal": -0.86}]}, "−1": {"guest": 1.3, "nearest_neighbours": [{"element": "Sb", "count": 1, "mean_charge": 0.69, "in_the_perfect_crystal": 1.28}, {"element": "S", "count": 5, "mean_charge": -0.88, "in_the_perfect_crystal": -0.86}]}, "−2": {"guest": 1.2, "nearest_neighbours": [{"element": "Sb", "count": 1, "mean_charge": 0.54, "in_the_perfect_crystal": 1.28}, {"element": "S", "count": 5, "mean_charge": -0.89, "in_the_perfect_crystal": -0.86}]}, "−5": {"guest": 1.1, "nearest_neighbours": [{"element": "Sb", "count": 1, "mean_charge": 0.33, "in_the_perfect_crystal": 1.28}, {"element": "S", "count": 5, "mean_charge": -0.91, "in_the_perfect_crystal": -0.86}]}}}, "second_code": {"method": "Our DFT code repeated the stable states in r²SCAN+rVV10 as single points on VASP's structures and spins, with its own PAW files and its own energies of the elements. It then searched each for a lower electronic state, with the spin free and the atoms held. The structures, the band edges, any change in a larger supercell and any hydrogen-like estimate are taken from the first calculation, so those aren't checked.", "levels_above_valence_band": {"(+6/+4)": {"VASP_eV": 0.54, "dft_eV": 0.52, "difference_as_percent_of_the_gap": -0.9}, "(+4/+3)": {"VASP_eV": 0.55, "dft_eV": 0.54, "difference_as_percent_of_the_gap": -0.2}, "(+3/−1)": {"VASP_eV": 1.1, "dft_eV": 1.12, "difference_as_percent_of_the_gap": 0.8}, "(−1/−2)": {"VASP_eV": 1.54, "dft_eV": 1.54, "difference_as_percent_of_the_gap": 0.2}}, "formation_energy_from_the_elements_in_mid_gap": {"VASP_eV": 0.63, "dft_eV": 0.58, "difference_as_percent": -8.2}, "search_by_charge": {"+6": "It found no state more than 0.05 eV lower.", "+4": "It found no state more than 0.05 eV lower.", "+3": "It found no state more than 0.05 eV lower.", "−1": "It found no state more than 0.05 eV lower.", "−2": "It found no state more than 0.05 eV lower.", "−5": "It found no state more than 0.05 eV lower."}}}, "HSE06": {"method": {"name": "HSE06 supercell at one k-point, with the atoms relaxed from where r²SCAN+rVV10 left them after a search in PBEsol, and from the structures that were supplied afterwards, and corrected for its size, with r²SCAN+rVV10's changes of energy in a larger supercell of 120 atoms at four k-points", "program": "Our DFT code, after the semilocal runs in VASP 6.6.1, with our own scripts for the search, the relaxations and the size correction", "known_error": "As it's run here, against 9 measured levels of interstitials (all in Si or Ge), this method was 0.13 eV off on average, or 12% of the gap (28% at worst), where guessing mid-gap is 26% off. Any that it didn't find in the gap (2) count as at its edge. That missed our pass mark, since it lacked over a fifth of the levels. It gave no value for 1 more. As it's run here, against 33 measured levels of 4d and 5d metals on a site (21 in Si or Ge), this method was 0.12 eV off on average, or 10% of the gap (32% at worst), and mostly too high, where guessing mid-gap is 26% off. Any that it didn't find in the gap (6) count as at its edge. That passed our mark. The tests of the method as it's run here weren't blind: the calculation, and our rules for which values count, were refined after results on those cases had been seen, though nothing was fitted to them."}, "values": {"host_band_gap_eV": 1.84, "stable_charges": null, "transition_levels": [{"charges": "+6/+5", "above_valence_band_eV": 0.24, "below_conduction_band_eV": 1.6}, {"charges": "+5/+3", "above_valence_band_eV": 0.45, "below_conduction_band_eV": 1.39}, {"charges": "+3/-1", "above_valence_band_eV": 1.14, "below_conduction_band_eV": 0.7}, {"charges": "-1/-4", "above_valence_band_eV": null, "below_conduction_band_eV": null}]}}, "DD-RSH-CAM": {"method": {"name": "DD-RSH-CAM supercell at one k-point, with the atoms relaxed from where r²SCAN+rVV10 left them after a search in PBEsol, and from the structures that were supplied afterwards, and corrected for its size, with r²SCAN+rVV10's changes of energy in a larger supercell of 120 atoms at four k-points", "program": "Our DFT code, after the semilocal runs in VASP 6.6.1, with our own scripts for the search, the relaxations and the size correction", "known_error": "As it's run here, against 9 measured levels of interstitials (all in Si or Ge), this method was 0.23 eV off on average, or 20% of the gap (54% at worst), and mostly too high, where guessing mid-gap is 26% off. Any that it didn't find in the gap (2) count as at its edge. That missed our pass mark, since it lacked over a fifth of the levels. It gave no value for 1 more. As it's run here, against 31 measured levels of 4d and 5d metals on a site (21 in Si or Ge), this method was 0.17 eV off on average, or 13% of the gap (32% at worst), and mostly too high, where guessing mid-gap is 25% off. Any that it didn't find in the gap (6) count as at its edge. That passed our mark. It gave no value for 2 more. The tests of the method as it's run here weren't blind: the calculation, and our rules for which values count, were refined after results on those cases had been seen, though nothing was fitted to them."}, "values": {"host_band_gap_eV": 1.81, "stable_charges": null, "transition_levels": [{"charges": "+6/+5", "above_valence_band_eV": 0.24, "below_conduction_band_eV": 1.58}, {"charges": "+5/+3", "below_conduction_band_eV": 1.46}, {"charges": "+3/-1", "above_valence_band_eV": 1.11, "below_conduction_band_eV": 0.7}, {"charges": "-1/-2", "above_valence_band_eV": 1.66, "below_conduction_band_eV": 0.15}, {"charges": "-2/-5", "above_valence_band_eV": null, "below_conduction_band_eV": null}]}}}, "formation_energy_from_the_elements_in_mid_gap": {"about": "The guest comes from its element at 0 K, and any atom that it replaces returns to its own, so no compound limits their chemical potentials. The Fermi level is in the middle of HSE06's gap, and each method has its own lowest charge there. The elements have r²SCAN's structures and magnetic orders in each method, but for weak moments and moves worth under 0.05 eV, and any change that r²SCAN found in a larger supercell is added in each, unless the notes on HSE06 say otherwise. Unless it's noted otherwise, the r²SCAN and rev-vdW-DF2 values are VASP's, shifted by our DFT code's difference from it on single points in r²SCAN. The HSE06 value comes from the same code and supercells as its levels, with no dispersion forces. The rev-vdW-DF2 value comes from single points in VASP on r²SCAN's structures and spins, at each charge within 0.5 eV of the lowest in r²SCAN. HSE06's and rev-vdW-DF2's formation energies haven't been checked against measurements.", "r²SCAN+rVV10": {"program": "VASP, shifted towards our DFT code", "charge": 3, "energy_eV": 0.58}, "HSE06": {"no_value": "It isn't settled in this method."}, "rev-vdW-DF2": {"program": "VASP, shifted towards our DFT code", "charge": 3, "energy_eV": 1.09}, "agreement": {"on_the_sign": "they agree", "spread_eV": 0.51, "spread_as_percent_of_the_mean_size": 61}}, "explaining_quantities": {"about": "These are for the first supercell, and the charges that came out stable, except those whose energy is only an estimate. Each functional relaxes from the last one's structure, and stops once it's predicted to gain under 8 meV more (16 in r²SCAN, after its first step), so distances may be a few hundredths of an Å off its own minimum, or still the last one's. One k-point can split bonds that should be equal, by as much as 6% for a soft centre in a narrow gap, and so a splitting of that size doesn't show a real distortion. A guest's move off its site may be false too. Orbitals are Kohn–Sham ones at the supercell's one k-point, which misses the band edges, and count from that functional's own valence-band top with no correction for the cell's charge, so they aren't transition levels. The nearest atoms needn't all be bonded.", "host_band_edges_on_r²SCAN+rVV10's_structure_with_the_mean_potentials_aligned": {"r²SCAN+rVV10": {"valence_band_top_eV": 0.0, "conduction_band_bottom_eV": 1.45}, "HSE06": {"valence_band_top_eV": -0.23, "conduction_band_bottom_eV": 1.6}}, "host_static_permittivity_in_r²SCAN_principal_values": [11.1, 76.5, 126.2], "r²SCAN+rVV10": {"moments_and_shares": "within VASP's atomic spheres", "by_charge": {"+6": {"is_settled": false, "nearest_atoms_Å": {"S": [2.17, 2.17, 2.19, 2.36]}, "largest_move_of_a_host_atom_Å": 1.4, "the_cell's_moment_μB": 0, "highest_filled_orbital": {"eV": -0.15, "percent_on_the_guest": 1}, "lowest_empty_orbital": {"eV": 0.94, "percent_on_the_guest": 63}}, "+4": {"is_settled": false, "nearest_atoms_Å": {"S": [2.27, 2.45, 2.5, 2.52, 2.56], "Sb": [2.77]}, "largest_move_of_a_host_atom_Å": 0.78, "the_cell's_moment_μB": 2, "moment_on_the_guest_μB": 1.55, "highest_filled_orbital": {"eV": 0.27, "percent_on_the_guest": 46}, "lowest_empty_orbital": {"eV": 0.79, "percent_on_the_guest": 54}}, "+3": {"is_settled": false, "nearest_atoms_Å": {"S": [2.44, 2.49, 2.5, 2.57, 2.58], "Sb": [2.66]}, "largest_move_of_a_host_atom_Å": 0.82, "the_cell's_moment_μB": 3, "moment_on_the_guest_μB": 2.21, "highest_filled_orbital": {"eV": 0.19, "percent_on_the_guest": 46}, "lowest_empty_orbital": {"eV": 1.41, "percent_on_the_guest": 44}}, "-1": {"is_settled": false, "nearest_atoms_Å": {"S": [2.41, 2.5, 2.51, 2.52, 2.52], "Sb": [2.87]}, "largest_move_of_a_host_atom_Å": 2.55, "the_cell's_moment_μB": 3, "moment_on_the_guest_μB": 2.3, "highest_filled_orbital": {"eV": 0.47, "percent_on_the_guest": 31}, "lowest_empty_orbital": {"eV": 1.48, "percent_on_the_guest": 27}}, "-2": {"is_settled": false, "nearest_atoms_Å": {"S": [2.45, 2.49, 2.49, 2.52, 2.52]}, "largest_move_of_a_host_atom_Å": 2.44, "the_cell's_moment_μB": 2, "moment_on_the_guest_μB": 1.91, "highest_filled_orbital": {"eV": 1.03, "percent_on_the_guest": 40}, "lowest_empty_orbital": {"eV": 1.59, "percent_on_the_guest": 39}}, "-5": {"is_settled": false, "nearest_atoms_Å": {"S": [2.42, 2.47, 2.47, 2.51, 2.53], "Sb": [2.57]}, "largest_move_of_a_host_atom_Å": 2.29, "the_cell's_moment_μB": 1, "moment_on_the_guest_μB": 1.29, "highest_filled_orbital": {"eV": 1.12, "percent_on_the_guest": 54}, "lowest_empty_orbital": {"eV": 1.65, "percent_on_the_guest": 18}}}}, "HSE06": {"moments_and_shares": "Hirshfeld's and Voronoi's, in our DFT code", "by_charge": {"+6": {"is_settled": false, "nearest_atoms_Å": {"S": [2.15, 2.15, 2.17, 2.36]}, "largest_move_of_a_host_atom_Å": 1.43, "the_cell's_moment_μB": 0, "highest_filled_orbital": {"eV": -0.19, "percent_on_the_guest": 0}, "lowest_empty_orbital": {"eV": 1.44, "percent_on_the_guest": 38}}, "+5": {"is_settled": false, "nearest_atoms_Å": {"S": [2.15, 2.43, 2.44, 2.49, 2.51]}, "largest_move_of_a_host_atom_Å": 0.79, "the_cell's_moment_μB": 1, "moment_on_the_guest_μB": 0.87, "highest_filled_orbital": {"eV": -0.09, "percent_on_the_guest": 8}, "lowest_empty_orbital": {"eV": 1.15, "percent_on_the_guest": 37}}, "+3": {"is_settled": false, "nearest_atoms_Å": {"S": [2.45, 2.5, 2.51, 2.55, 2.55], "Sb": [2.68]}, "largest_move_of_a_host_atom_Å": 0.84, "the_cell's_moment_μB": 3, "moment_on_the_guest_μB": 2.26, "highest_filled_orbital": {"eV": 0.03, "percent_on_the_guest": 23}, "lowest_empty_orbital": {"eV": 1.92, "percent_on_the_guest": 23}}, "-1": {"is_settled": false, "nearest_atoms_Å": {"S": [2.4, 2.5, 2.5, 2.51, 2.51], "Sb": [2.85]}, "largest_move_of_a_host_atom_Å": 2.58, "the_cell's_moment_μB": 3, "moment_on_the_guest_μB": 2.31, "highest_filled_orbital": {"eV": 0.44, "percent_on_the_guest": 5}, "lowest_empty_orbital": {"eV": 1.93, "percent_on_the_guest": 14}}, "-4": {"is_settled": false, "nearest_atoms_Å": {"S": [2.45, 2.48, 2.5, 2.5, 2.5]}, "largest_move_of_a_host_atom_Å": 2.38, "the_cell's_moment_μB": 2, "moment_on_the_guest_μB": 2.06, "highest_filled_orbital": {"eV": 0.77, "percent_on_the_guest": 11}, "lowest_empty_orbital": {"eV": 1.97, "percent_on_the_guest": 5}}}}, "DD-RSH-CAM": {"moments_and_shares": "Hirshfeld's and Voronoi's, in our DFT code", "by_charge": {"+6": {"is_settled": false, "nearest_atoms_Å": {"S": [2.14, 2.15, 2.16, 2.35]}, "largest_move_of_a_host_atom_Å": 1.43, "the_cell's_moment_μB": 0, "highest_filled_orbital": {"eV": -0.2, "percent_on_the_guest": 0}, "lowest_empty_orbital": {"eV": 1.47, "percent_on_the_guest": 36}}, "+5": {"is_settled": false, "nearest_atoms_Å": {"S": [2.16, 2.43, 2.44, 2.49, 2.51]}, "largest_move_of_a_host_atom_Å": 0.79, "the_cell's_moment_μB": 1, "moment_on_the_guest_μB": 0.95, "highest_filled_orbital": {"eV": -0.12, "percent_on_the_guest": 4}, "lowest_empty_orbital": {"eV": 1.13, "percent_on_the_guest": 35}}, "+3": {"is_settled": false, "nearest_atoms_Å": {"S": [2.45, 2.5, 2.51, 2.56, 2.56]}, "largest_move_of_a_host_atom_Å": 0.85, "the_cell's_moment_μB": 3, "moment_on_the_guest_μB": 2.31, "highest_filled_orbital": {"eV": -0.06, "percent_on_the_guest": 16}, "lowest_empty_orbital": {"eV": 1.93, "percent_on_the_guest": 19}}, "-1": {"is_settled": false, "nearest_atoms_Å": {"S": [2.4, 2.5, 2.5, 2.51, 2.52], "Sb": [2.9]}, "largest_move_of_a_host_atom_Å": 2.6, "the_cell's_moment_μB": 3, "moment_on_the_guest_μB": 2.37, "highest_filled_orbital": {"eV": 0.41, "percent_on_the_guest": 3}, "lowest_empty_orbital": {"eV": 1.93, "percent_on_the_guest": 9}}, "-2": {"is_settled": false, "nearest_atoms_Å": {"S": [2.43, 2.49, 2.49, 2.52, 2.52], "Sb": [2.73]}, "largest_move_of_a_host_atom_Å": 2.49, "the_cell's_moment_μB": 2, "moment_on_the_guest_μB": 2.07, "highest_filled_orbital": {"eV": 1.2, "percent_on_the_guest": 19}, "lowest_empty_orbital": {"eV": 2.06, "percent_on_the_guest": 2}}, "-5": {"is_settled": false, "nearest_atoms_Å": {"S": [2.44, 2.45, 2.48, 2.5, 2.52], "Sb": [2.57]}, "largest_move_of_a_host_atom_Å": 2.3, "the_cell's_moment_μB": 1, "moment_on_the_guest_μB": 1.47, "highest_filled_orbital": {"eV": 1.2, "percent_on_the_guest": 36}, "lowest_empty_orbital": {"eV": 2.0, "percent_on_the_guest": 8}}}}}, "structure": {"host": {"relaxed_in": "r²SCAN+rVV10", "relaxed_by": "our DFT code", "cell": {"a": 11.467, "b": 3.841, "c": 11.223}, "sites": [["Sb", "4c", 0.029, 0.25, 0.1735], ["Sb", "4c", 0.3524, 0.25, 0.9652], ["S", "4c", 0.0497, 0.25, 0.6223], ["S", "4c", 0.2047, 0.25, 0.3092], ["S", "4c", 0.3759, 0.25, 0.561]], "starting_structure": "a calculated one from the Materials Project"}, "defect_in_r²SCAN+rVV10": {"supercell_vectors_Å": [[0.0, 0.0, -11.223], [0.0, -11.467, 0.0], [-11.522, 0.0, 0.0]], "the_16_nearest_atoms_from_the_guest_by_charge_Å": {"+6, not settled": [["S", 1.88, 1.07, 0.19], ["S", -1.85, 1.12, 0.2], ["S", -0.01, -1.95, 0.99], ["S", -0.01, -0.43, -2.32], ["Sb", 0.02, 0.82, 3.2], ["Sb", 2.14, -1.91, -1.72], ["Sb", -2.13, -1.96, -1.72], ["S", -0.01, 3.61, -1.79], ["Sb", -3.92, 0.11, 2.03], ["S", -3.74, -2.14, 1.06], ["S", 1.82, 2.8, 2.96], ["Sb", 3.96, 0.13, 2.06], ["S", 3.79, -2.12, 1.07], ["S", 1.9, -0.97, 3.96], ["S", -1.88, 2.83, 2.97], ["S", -1.87, -1.01, 3.99]], "+4, not settled": [["S", 0.07, -0.91, 2.08], ["S", -1.84, 1.61, -0.15], ["S", 1.89, 1.63, -0.06], ["S", 1.67, -1.7, -0.82], ["S", -1.69, -1.77, -0.77], ["Sb", 0.01, 0.61, -2.7], ["Sb", 0.05, -3.42, -0.08], ["Sb", 0.05, 2.76, 2.28], ["S", -3.75, -0.91, 1.98], ["S", 0.01, 2.96, -3.19], ["Sb", -3.9, 0.6, -2.02], ["Sb", 3.92, 0.62, -1.98], ["S", 3.87, -0.87, 1.98], ["S", -1.95, -0.03, -4.0], ["S", 1.97, -0.03, -4.0], ["Sb", 1.89, 3.98, -1.07]], "+3, not settled": [["S", 0.01, -1.16, 2.15], ["S", -1.9, 1.61, 0.05], ["S", 1.9, 1.62, 0.05], ["S", -1.71, -1.81, -0.64], ["S", 1.72, -1.81, -0.63], ["Sb", -0.01, 0.61, -2.59], ["Sb", 0.01, -3.24, 0.55], ["Sb", 0.03, 2.69, 2.34], ["S", -0.01, 2.95, -3.05], ["S", 1.95, -0.07, -3.87], ["S", -1.97, -0.06, -3.86], ["Sb", 3.88, 0.59, -1.85], ["Sb", -3.91, 0.58, -1.85], ["S", -3.8, -0.95, 2.15], ["Sb", -1.89, 3.94, -0.97], ["S", 3.82, -0.95, 2.15]], "-1, not settled": [["S", 0.03, 2.17, -1.04], ["S", -1.77, -0.8, -1.57], ["S", -1.79, 0.72, 1.6], ["S", 1.78, -0.86, -1.56], ["S", 1.81, 0.75, 1.59], ["Sb", -0.1, -2.38, 1.59], ["Sb", -1.9, 3.06, 0.73], ["Sb", 1.92, 3.09, 0.71], ["S", 2.33, -2.82, 0.98], ["Sb", 3.78, -0.35, 0.06], ["Sb", -3.8, -0.3, 0.01], ["Sb", 1.95, 1.12, -3.16], ["Sb", -1.93, 1.17, -3.18], ["S", -2.67, -2.81, 0.49], ["S", 0.02, 3.49, 2.53], ["S", 0.04, -1.72, 3.98]], "-2, not settled": [["S", 0.04, 2.21, -1.04], ["S", -1.76, -0.71, -1.61], ["S", -1.76, 0.83, 1.55], ["S", 1.78, -0.77, -1.6], ["S", 1.81, 0.82, 1.56], ["Sb", -0.15, -2.31, 1.37], ["S", 2.34, -2.74, 0.94], ["Sb", -1.87, 3.18, 0.68], ["Sb", 1.92, 3.16, 0.65], ["Sb", 3.77, -0.28, 0.02], ["Sb", -3.78, -0.19, -0.03], ["S", -2.73, -2.73, 0.42], ["Sb", 1.97, 1.21, -3.2], ["Sb", -1.92, 1.27, -3.21], ["S", 0.11, -1.77, 3.97], ["S", 0.03, 3.59, 2.49]], "-5, not settled": [["S", 1.76, 0.8, 1.46], ["S", 0.05, 2.23, -1.07], ["S", -1.79, 0.85, 1.48], ["S", -1.72, -0.71, -1.68], ["S", 1.81, -0.76, -1.59], ["Sb", -0.23, -2.26, 1.19], ["Sb", -3.75, -0.11, -0.09], ["Sb", -1.76, 3.26, 0.81], ["S", 2.39, -2.79, 0.96], ["Sb", 1.98, 1.31, -2.99], ["Sb", 3.81, -0.24, 0.07], ["S", -2.8, -2.72, 0.45], ["Sb", 1.99, 3.3, 0.82], ["Sb", -1.91, 1.37, -3.17], ["S", 0.12, 0.06, -4.37], ["S", 0.06, 3.63, 2.5]]}}}, "notes": {"on all the methods": ["Charges from +6 to −5 were calculated, in a supercell of 60 atoms whose images lie 11.2 Å apart. There, at one mean-value k-point, away from Γ, VASP relaxed 390 defect structures with PBEsol, and then, with r²SCAN+rVV10, the best at each charge that the defect held. A relaxation stops, often at its first step in the second functional, once it is predicted to gain under 4 meV more in the first or 8 meV in the second (16 after its first step), and that gain is counted. One that runs out of steps may have up to 50 meV left. The size correction (after Kumagai and Oba) uses a static permittivity of 11 to 126 by axis. Of the structures in PBEsol, 252 began from random places, at charges of +6, +5, +4, +3, +2, +1, 0, −1, −2, −3 and −4, and 18 of these came to no usable end. An earlier best structure at each such charge was also relaxed further in PBEsol, towards a tolerance of 0.2 meV. Where PBEsol left other forms near the best there, the lowest few were relaxed in r²SCAN+rVV10 too. Last, 22 in PBEsol began from the best structure of a nearby charge. That stage, with its finds carried to nearby charges, lowered the first supercell's own state by 0.36 eV at 0, 0.30 eV at −1 and 0.34 eV at −2. Since the first supercell's size can decide between close structures, 13 more of them, at charges of +6, +5, +4, −2, −3 and −4, were relaxed in r²SCAN+rVV10 in a larger one too. So were two that came of relaxing a winner's structure at a nearby charge in the first supercell, at charges of +5 and +4. For the charge +6 such a structure lies 0.32 eV (18% of HSE06's gap) below the earlier choice there, and 0.42 eV above it in the first supercell. It takes that one's place in both cells. For the charge −3 such a structure lies 0.78 eV (42% of HSE06's gap) below the earlier choice there, and 0.04 eV above it in the first supercell. It takes that one's place in both cells. Unless it was supplied later, a structure that was replaced didn't go on to the hybrids, in which it could be the lower. After all that, five more structures were supplied, since other runs of ours suggested a lower state or a further stable charge. At −1 and −2 there were two that we had reached by relaxations, at this charge or others, from a starting structure with the guest in a host atom's place and that atom beside it. At 0, −4 and −5 there were three that we had reached by relaxations, at this charge or others, from a structure that our searches by DFT had found for another guest in this crystal. Each was relaxed in r²SCAN+rVV10 in the first supercell and, if it was sound there, in the larger one, which decides. That lowered r²SCAN+rVV10's own state by 0.43 eV at 0, 0.61 eV at −1, 0.33 eV at −2 and 0.18 eV at −4. At −5 it gave the only state that the defect holds by itself in r²SCAN+rVV10. This study's search in PBEsol hadn't reached −5. Each form that we had reached so was also tried in PBEsol at any nearby charge where it seemed promising, and only the best were supplied.", "But for what was supplied, only its likeliest places and some random ones were calculated, so a lower one may have been missed.", "A guest that takes a host atom's site, and leaves that atom between the others, can count as this defect too, but the search often misses such forms. The values aren't compared with those of the two as separate defects, which may cost less.", "Only the nearest neighbours are listed, so longer bonds may be left out.", "Every value leaves out spin–orbit coupling, which in r²SCAN+rVV10 narrows the host's gap by 0.06 eV (4%).", "The host was relaxed with its symmetry kept. On a coarser k-mesh that both codes took, VASP's gap with the supercell's PAW files differs from our DFT code's in HSE06 by −0.042 eV (−2.3%), and in DD-RSH-CAM by −0.082 eV (−4.5%). The conduction-band bottom is set by our DFT code's gap, so depths below it from VASP's cells would change by as much against VASP's own.", "DD-RSH-CAM's share of exact exchange comes from the electronic permittivity in r²SCAN, and wasn't made self-consistent. Fitted to the screening in the random-phase approximation on r²SCAN's bands, its inverse range is 1.24 Å⁻¹.", "The search can still miss a lower structure. In 91 settled defects of a random sample, twelve further random starting structures at each charge that they held lowered the least energy at some Fermi level by over 0.1 eV in 11, in r²SCAN's first supercell. The median of those falls was 0.4 eV (17% of the gap), and the largest 1.9 eV. Counting unstable charges too, 27 of 424 states fell by over 0.1 eV. This record's search had one more round than was tested there, and how often that still misses a structure wasn't measured.", "At a charge of 0, −1 and −2, the search's last stage replaced its earlier state, for a gain of under 0.5 eV. That earlier state could still be the lower in a larger supercell or a hybrid.", "To scale any error here, 0.1 eV is 5.5% of this crystal's gap in HSE06. The tests and other runs of ours that the methods' notes cite mostly used earlier builds of the programs."], "on r²SCAN+rVV10": ["At a charge of −4, HSE06's search found another spin lower, by up to 0.39 eV. That may not have been run or counted in r²SCAN, so its energy there may be too high, and a level wrong or missing.", "Aligned by the mean electrostatic potential, HSE06's valence-band top lies 0.23 eV below r²SCAN+rVV10's, and its conduction-band bottom 0.15 eV above r²SCAN+rVV10's, whose gap is 1.45 eV with the supercell's settings. Unless it is said below, a deep level stays put while those edges move, so its depth changes by that edge's shift.", "With r²SCAN+rVV10, VASP also relaxed the states that are stable or nearly so in a larger supercell, of 120 atoms whose images lie 16.0 Å apart, and corrected them likewise. That changed their energies by +0.37 eV at +6, +0.65 eV at +5, +0.39 eV at +4, +0.24 eV at +3, +0.12 eV at +2, +0.24 eV at +1, −0.18 eV at 0, +0.02 eV at −1, +0.04 eV at −2, +0.14 eV at −3, +0.59 eV at −4 and +0.78 eV at −5. In that cell they and the perfect crystal were last relaxed with four k-points in place of one, which by itself changed their energies by up to 0.05 eV. The results include those changes, while the structures and the relaxation that follows a capture are the first cell's. Any other charge takes the change of the nearest one that was repeated, or of that one's earlier structure where the larger cell chose another. Counting from the valence-band top, and with the structures that the larger cell chose, the first cell alone gave (+6/+5) at 0.27 eV; (+5/+3) at 0.74 eV; (+3/−1) at 1.16 eV; (−1/−5) at 1.40 eV. Not all of that is settled. A still larger cell might move (+4/+3), (−2/−5) and the formation energy by up to as much again, either way.", "The level (+6/+4) takes more than one electron at once, but there the charge +5 lies 0.01 eV higher, so near that a negative U isn't shown. The level (+3/−1) takes more than one electron at once (negative U), and there the charge +2 lies 0.31 eV higher, +1 lies 0.74 eV higher and 0 lies 0.14 eV higher.", "At a charge of +4, with two unpaired electrons and 82% of the atoms' spin on one Mo, it has 5 S at 2.27 to 2.56 Å and 1 Sb at 2.77 Å, and 2 Sb atoms have moved 0.7 to 0.8 Å away from it. At a charge of +3, with three unpaired electrons and 87% of the atoms' spin on one Mo, it has 5 S at 2.44 to 2.58 Å and 1 Sb at 2.66 Å, and one Sb atom has moved 0.8 Å away from it. At a charge of +6, it has 4 S at 2.17 to 2.36 Å, and one Sb atom has moved 1.4 Å away from it. At a charge of −1, with three unpaired electrons and 88% of the atoms' spin on one Mo, it has 5 S at 2.41 to 2.52 Å and 1 Sb at 2.87 Å, and one Sb atom has moved 2.5 Å away from it.", "At a charge of −4 it or the atoms near it can rearrange, but the best such structure that was found misses being stable by 0.19 eV where it comes nearest: it has 5 S at 2.38 to 2.54 Å and 1 Sb at 2.57 Å, and one Sb atom has moved 2.3 Å away from it.", "From its element at 0 K, whatever else that would form, it costs 1.91 eV less.", "At a charge of −1 the defect can capture a hole from the valence-band top, which frees 0.96 eV. Its luminescence isn't settled, since in one parabola the forces would account for under half of the relaxation within the cell (as where a bond forms or breaks, or more rarely where one k-point sets the two states' unlike orientations apart in energy). The atoms then move, by 21.3 amu^½ Å in mass-weighted distance. Any error in HSE06's gap passes into these energies. This capture is at the level (0/−1), 0.96 eV above the valence-band top and 0.87 eV below the conduction-band bottom. That isn't among the levels above, since the state at a charge of 0 misses being stable by 0.14 eV where it comes nearest. In that state, with two unpaired electrons and 79% of the atoms' spin on one Mo, it has 5 S at 2.40 to 2.54 Å and 1 Sb at 2.65 Å, and one Sb atom has moved 2.2 Å away from it.", "At a charge of −4 at least one starting structure didn't settle, or moved atoms too far out for this cell, and is left out. Where Mo has a partly filled d or f shell, its levels are less sure, since r²SCAN misplaces such a shell. That near the conduction-band bottom, and at so high a charge, (−1/−2) may not lie in the gap at all, given the error of the correction for the cell's size. At a charge of +6 the correction for the cell's size is 0.8 eV. It takes the charge as a point, and hasn't been tested here at so high a charge, so what rests on that state is less sure than usual. The study stops at a charge of −5, though the defect may have room for more electrons. So a level may be missing, and the formation energy too high where the Fermi level is high.", "The closed shell at a charge of −4 came out unstable beside a stable open one, from whose structure it may not have been started. So a lower form or spin of it may have been missed, and its energy and levels aren't settled.", "These numbers aren't settled, and are only for information. The charges that came out stable are +6, +4, +3, −1, −2 and −5. With the Fermi level at the valence-band top, the formation energy came out at 9.09 eV at a charge of −4. Counted from the valence-band top, the runs put the level (−2/−5) at 1.60 eV.", "With the Fermi level less than 0.31 eV above the valence-band top its energy is below zero, so it would form until it had pushed the Fermi level back.", "Its structure at a charge of −5 isn't described here, and may differ by bonds that are broken or made.", "The chemical potentials rest on energies at 0 K in r²SCAN+rVV10, by our DFT code, of the elements, the host and any competing phases, each relaxed within its symmetry and searched for lower magnetic states in small cells. Those phases were picked from lists of known and predicted crystals by earlier calculations and learned potentials' estimates, so one may have been missed. Unmeasured cells that seem to be only the host with a little of the guest weren't counted.", "At a charge of −1, −2 and −5 it has in effect taken one Sb's site in the first supercell, so the atom without a site is the host's."], "on HSE06": ["Our DFT code then relaxed the perfect cell and 19 of the defect's structures in HSE06, on the same lattice but without dispersion forces. The perfect cell's atoms moved by up to 0.03 Å, which gained 0.14 eV, and the defect's structures were given the same moves beforehand. The valence-band top and the gap of 1.84 eV are HSE06's by our DFT code for the crystal's own cell, whose atoms were relaxed likewise, but on a k-mesh and with its symmetry kept. That widened the gap by 0.01 eV.", "The study in r²SCAN has these doubts. The closed shell at a charge of −4 came out unstable beside a stable open one, from whose structure it may not have been started. So a lower form or spin of it may have been missed, and its energy and levels aren't settled. The hybrid started only from what was supplied, and from that study's structures, so a level beside a charge of −4 isn't settled here either.", "At each structure's end our DFT code searched for a lower electronic state, with the net spin free. The atoms were held in that search, so it can miss a state that is lower only once they have moved. At a charge of −4 the state that counts is that search's, with two unpaired electrons, and lies 0.39 eV below the state with no net spin from which the search began, which is part of its gain on relaxing.", "Last, this hybrid relaxed the defect straight from each supplied structure. At 0, −1, −2, −4 and −5 that gave the state that counts, whose gain on relaxing is from there.", "With r²SCAN+rVV10, VASP also relaxed the states that are stable or nearly so in a larger supercell, of 120 atoms whose images lie 16.0 Å apart, and corrected them likewise. That changed their energies by +0.37 eV at +6, +0.65 eV at +5, +0.39 eV at +4, +0.24 eV at +3, +0.12 eV at +2, +0.24 eV at +1, −0.18 eV at 0, +0.02 eV at −1, +0.04 eV at −2, +0.14 eV at −3, +0.59 eV at −4 and +0.78 eV at −5. In that cell they and the perfect crystal were last relaxed with four k-points in place of one, which by itself changed their energies by up to 0.05 eV. HSE06 wasn't run in that cell, and its energies at those charges are given the same changes. A still larger cell might move a level by up to as much again, either way. Any other charge takes the change of the nearest one that was repeated, or of that one's earlier structure where the larger cell chose another.", "As the Fermi level rises through the gap, the defect's charge seems to go from +6 to +5, then +3, then −1, then −4. (+6/+5) lies 0.24 eV above the valence-band top and 1.60 eV below the conduction-band bottom. (+5/+3) lies 0.45 eV above the valence-band top and 1.39 eV below the conduction-band bottom. It takes more than one electron at once, but there the charge +4 lies 0.05 eV higher, so near that a negative U isn't shown. (+3/−1) lies 1.14 eV above the valence-band top and 0.70 eV below the conduction-band bottom. It takes more than one electron at once (negative U), and there the charge +2 lies 0.35 eV higher, +1 lies 0.81 eV higher and 0 lies 0.01 eV higher. (−1/−4) isn't settled, and came out 1.58 eV above the valence-band top and 0.25 eV below the conduction-band bottom. It takes more than one electron at once (negative U), and there the charge −2 lies 0.04 eV higher and −3 lies 0.21 eV higher.", "Counting from the valence-band top, the study from r²SCAN+rVV10's energies, in HSE06's gap of 1.83 eV on r²SCAN's structure, has (+6/+4) at 0.54 eV; (+4/+3) at 0.54 eV; (+3/−1) at 1.10 eV; (−1/−2) at 1.54 eV; (−2/−5) at 1.60 eV. Not all of that study's levels are settled.", "At a charge of +5, with one unpaired electron and 70% of the atoms' spin on one Mo, it has 5 S at 2.15 to 2.51 Å, and 2 Sb atoms have moved 0.7 to 0.8 Å off their sites. At a charge of +3, with three unpaired electrons and 75% of the atoms' spin on one Mo, it has 5 S at 2.45 to 2.55 Å and 1 Sb at 2.68 Å, and one Sb atom has moved 0.8 Å away from it. At a charge of +6, it has 4 S at 2.15 to 2.36 Å, and one Sb atom has moved 1.4 Å away from it. At a charge of −1, with three unpaired electrons and 76% of the atoms' spin on one Mo, it has 5 S at 2.40 to 2.51 Å and 1 Sb at 2.85 Å, and one Sb atom has moved 2.6 Å away from it.", "The defect's own relaxation in HSE06 gained 0.09 eV at +6, 0.09 eV at +5, 0.06 eV at +4, 0.04 eV at +3, 0.04 eV at +2, 0.05 eV at +1, 0.04 eV at 0, 0.07 eV at −1, 0.05 eV at −2, 0.09 eV at −3, 0.52 eV at −4 and 0.13 eV at −5.", "The following capture's numbers are only for information, and aren't settled, since one of its two states isn't counted as stable. At a charge of −1 the defect can capture a hole from the valence-band top, which frees 1.13 eV. Its luminescence isn't settled, since in one parabola the forces would account for under half of the relaxation within the cell (as where a bond forms or breaks, or more rarely where one k-point sets the two states' unlike orientations apart in energy), so these numbers are only for information. The atoms then move, by 22.1 amu^½ Å in mass-weighted distance, and give 0.49 eV to phonons, so the emission peaks at 0.64 eV. Of that relaxation, 0.10 eV is the correction for the cell's size, mostly for the ions' polarisation beyond it. The motion and its forces are only those within the cell. Any error in HSE06's gap passes into these energies. So this capture's relaxation may include a step from one well to another, which one pair of parabolas doesn't describe, and no phonon energy, Huang–Rhys factor, barrier or width is given. This capture is at the level (0/−1), 1.13 eV above the valence-band top and 0.71 eV below the conduction-band bottom. That isn't among the levels above, since the state at a charge of 0 misses being stable by 0.01 eV where it comes nearest. In that state, with two unpaired electrons and 66% of the atoms' spin on one Mo, it has 5 S at 2.40 to 2.52 Å and 1 Sb at 2.67 Å, and one Sb atom has moved 2.3 Å away from it.", "At a charge of −4 at least one starting structure didn't settle, or moved atoms too far out for this cell, and is left out. Where Mo has a partly filled d or f shell, its levels are less sure, since its starting structures and spins come mostly from semilocal functionals, and a hybrid too can misplace such a shell. That near the valence-band top, and at so high a charge, (+6/+5) may not lie in the gap at all, given the error of the correction for the cell's size. That near the conduction-band bottom, and at so high a charge, (−1/−4) may not lie in the gap at all, given the error of the correction for the cell's size. At a charge of +6 the correction for the cell's size is −0.1 eV. It takes the charge as a point, and hasn't been tested here at so high a charge, so what rests on that state is less sure than usual.", "At a charge of −1 and −4 it has in effect taken one Sb's site in the first supercell, so the atom without a site is the host's."], "on DD-RSH-CAM": ["Our DFT code then relaxed the perfect cell and 19 of the defect's structures in DD-RSH-CAM, on the same lattice but without dispersion forces. The perfect cell's atoms moved by up to 0.03 Å, which gained 0.10 eV, and the defect's structures were given the same moves beforehand. The valence-band top and the gap of 1.81 eV are DD-RSH-CAM's by our DFT code for the crystal's own cell, whose atoms were relaxed likewise, but on a k-mesh and with its symmetry kept. That widened the gap by 0.01 eV. DD-RSH-CAM's share of exact exchange falls from 100% at short range to 9% at long range, which is the inverse of the crystal's electronic permittivity, and is half way between at 0.4 Å.", "The study in r²SCAN has these doubts. The closed shell at a charge of −4 came out unstable beside a stable open one, from whose structure it may not have been started. So a lower form or spin of it may have been missed, and its energy and levels aren't settled. The hybrid started only from what was supplied, and from that study's structures, so a level beside a charge of −4 isn't settled here either.", "At each structure's end our DFT code searched for a lower electronic state, with the net spin free. The atoms were held in that search, so it can miss a state that is lower only once they have moved. For the states that count it found none more than 0.03 eV lower.", "Last, this hybrid relaxed the defect straight from each supplied structure. At 0, −1, −2 and −5 that gave the state that counts, whose gain on relaxing is from there. At −4 that came to no usable end.", "With r²SCAN+rVV10, VASP also relaxed the states that are stable or nearly so in a larger supercell, of 120 atoms whose images lie 16.0 Å apart, and corrected them likewise. That changed their energies by +0.37 eV at +6, +0.65 eV at +5, +0.39 eV at +4, +0.24 eV at +3, +0.12 eV at +2, +0.24 eV at +1, −0.18 eV at 0, +0.02 eV at −1, +0.04 eV at −2, +0.14 eV at −3, +0.59 eV at −4 and +0.78 eV at −5. In that cell they and the perfect crystal were last relaxed with four k-points in place of one, which by itself changed their energies by up to 0.05 eV. DD-RSH-CAM wasn't run in that cell, and its energies at those charges are given the same changes. A still larger cell might move a level by up to as much again, either way. Any other charge takes the change of the nearest one that was repeated, or of that one's earlier structure where the larger cell chose another. But the hybrid's state takes +0.56 eV at −4 instead, which is r²SCAN+rVV10's change for another of its structures or spins.", "As the Fermi level rises through the gap, the defect's charge seems to go from +6 to +5, then +3, then −1, then −2, then −5. (+6/+5) lies 0.24 eV above the valence-band top and 1.58 eV below the conduction-band bottom. (+5/+3) lies 0.36 eV above the valence-band top and 1.46 eV below the conduction-band bottom. It takes more than one electron at once, but there the charge +4 lies 0.07 eV higher, so near that a negative U isn't shown. (+3/−1) lies 1.11 eV above the valence-band top and 0.70 eV below the conduction-band bottom. It takes more than one electron at once (negative U), and there the charge +2 lies 0.41 eV higher, +1 lies 0.97 eV higher and 0 lies 0.08 eV higher. (−1/−2) lies 1.66 eV above the valence-band top and 0.15 eV below the conduction-band bottom. (−2/−5) isn't settled, and came out 1.68 eV above the valence-band top and 0.13 eV below the conduction-band bottom. It takes more than one electron at once (negative U), and there the charge −3 lies 0.22 eV higher and −4 lies 0.45 eV higher.", "Counting from the valence-band top, the study from r²SCAN+rVV10's energies, in HSE06's gap of 1.8 eV, has (+6/+4) at 0.54 eV; (+4/+3) at 0.54 eV; (+3/−1) at 1.10 eV; (−1/−2) at 1.54 eV; (−2/−5) at 1.60 eV. That puts (+6/+4) 1.29 eV, (+4/+3) 1.28 eV, (+3/−1) 0.73 eV, (−1/−2) 0.29 eV and (−2/−5) 0.22 eV below HSE06's conduction-band bottom. Not all of that study's levels are settled.", "At a charge of +5, with one unpaired electron and 70% of the atoms' spin on one Mo, it has 5 S at 2.16 to 2.51 Å, and 2 Sb atoms have moved 0.7 to 0.8 Å off their sites. At a charge of +6, it has 4 S at 2.14 to 2.35 Å, and one Sb atom has moved 1.4 Å away from it. At a charge of −1, with three unpaired electrons and 78% of the atoms' spin on one Mo, it has 5 S at 2.40 to 2.52 Å and 1 Sb at 2.90 Å, and one Sb atom has moved 2.6 Å away from it. At a charge of −2, with two unpaired electrons and 73% of the atoms' spin on one Mo, it has 5 S at 2.43 to 2.52 Å and 1 Sb at 2.73 Å, and one Sb atom has moved 2.5 Å away from it.", "The defect's own relaxation in DD-RSH-CAM gained 0.07 eV at +6, 0.07 eV at +5, 0.05 eV at +4, 0.03 eV at +3, 0.03 eV at +2, 0.04 eV at +1, 0.05 eV at 0, 0.05 eV at −1, 0.05 eV at −2, 0.08 eV at −3, 0.08 eV at −4 and 0.09 eV at −5.", "The following capture's numbers are only for information, and aren't settled, since one of its two states isn't counted as stable. At a charge of −1 the defect can capture a hole from the valence-band top, which frees 1.03 eV. Its luminescence isn't settled, since in one parabola the forces would account for under half of the relaxation within the cell (as where a bond forms or breaks, or more rarely where one k-point sets the two states' unlike orientations apart in energy), so these numbers are only for information. The atoms then move, by 22.0 amu^½ Å in mass-weighted distance, and give 0.36 eV to phonons, so the emission peaks at 0.67 eV. Of that relaxation, 0.09 eV is the correction for the cell's size, mostly for the ions' polarisation beyond it. The motion and its forces are only those within the cell. Any error in DD-RSH-CAM's gap passes into these energies. So this capture's relaxation may include a step from one well to another, which one pair of parabolas doesn't describe, and no phonon energy, Huang–Rhys factor, barrier or width is given. This capture is at the level (0/−1), 1.03 eV above the valence-band top and 0.78 eV below the conduction-band bottom. That isn't among the levels above, since the state at a charge of 0 misses being stable by 0.08 eV where it comes nearest.", "At a charge of −4 at least one starting structure didn't settle, or moved atoms too far out for this cell, and is left out. Where Mo has a partly filled d or f shell, its levels are less sure, since its starting structures and spins come mostly from semilocal functionals, and a hybrid too can misplace such a shell. That near the valence-band top, and at so high a charge, (+6/+5) may not lie in the gap at all, given the error of the correction for the cell's size. That near the conduction-band bottom, and at so high a charge, (−1/−2) and (−2/−5) may not lie in the gap at all, given the error of the correction for the cell's size. At a charge of +6 the correction for the cell's size is −0.1 eV. It takes the charge as a point, and hasn't been tested here at so high a charge, so what rests on that state is less sure than usual. The study stops at a charge of −5, though the defect may have room for more electrons. So a level may be missing where the Fermi level is high.", "At a charge of −1, −2 and −5 it has in effect taken one Sb's site in the first supercell, so the atom without a site is the host's."]}, "run_times": ["HSE06 single point, with a search for lower states, in our DFT code (60 atoms): 132 s on 8 vCPUs (AMD EPYC).", "HSE06 relaxation, with a search for lower states, in our DFT code, 8 runs (60 to 61 atoms): 11 to 28 s each on one H100.", "HSE06 band edges of the host in our DFT code, 2 runs (20 atoms): 21 to 49 s each on 16 vCPUs (AMD EPYC, Intel Xeon).", "HSE06 relaxation of the host's own cell in our DFT code (20 atoms): 162 s on 8 vCPUs (Intel Xeon).", "HSE06 relaxation, with a search for lower states, in our DFT code, 14 runs (61 atoms): 284 to 1,718 s each on 8 vCPUs (AMD EPYC, Intel Xeon).", "DD-RSH-CAM single point, with a search for lower states, in our DFT code (60 atoms): 189 s on 8 vCPUs (AMD EPYC).", "DD-RSH-CAM relaxation, with a search for lower states, in our DFT code, 15 runs (60 to 61 atoms): 157 to 1,810 s each on 8 vCPUs (AMD EPYC, Intel Xeon).", "DD-RSH-CAM band edges of the host in our DFT code, 2 runs (20 atoms): 25 to 55 s each on 16 vCPUs (AMD EPYC, Intel Xeon).", "DD-RSH-CAM relaxation of the host's own cell in our DFT code (20 atoms): 129 s on 8 vCPUs (AMD EPYC).", "HSE06 single point, with a search for lower states, in our DFT code (61 atoms): 14 s on one H100.", "DD-RSH-CAM relaxation, with a search for lower states, in our DFT code, 6 runs (61 atoms): 27 to 37 s each on one H100.", "DD-RSH-CAM single point, with a search for lower states, in our DFT code (61 atoms): 21 s on one H100.", "HSE06 single point of a reference in our DFT code (1 atoms): 11 s on 8 vCPUs (AMD EPYC).", "r²SCAN+rVV10 single point, with a search for lower states, in our DFT code, 7 runs (60 to 61 atoms): 42 to 239 s each on 8 vCPUs (AMD EPYC, AMD EPYC 9755, Intel Xeon).", "r²SCAN+rVV10 single point of a reference in our DFT code (1 atoms): 4 s on 8 vCPUs (AMD EPYC)."]}